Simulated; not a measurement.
{"formula": "Rb4GaCl5", "space_group": "I4", "property": "spin–orbit splittings at the band edges", "method": {"name": "r²SCAN with spin–orbit coupling", "program": "dft", "known_error": "In our tests on 11 semiconductors with no atom heavier than tellurium, r²SCAN's split-off energies were typically 5% under the measured ones (in Carrier and Wei, arXiv:cond-mat/0403409), while its gaps are usually too narrow, and its spin splittings have had only one test against measurement (Sakano et al., arXiv:1205.3005)."}, "notes": ["The bands, and so the gap, were made self-consistent with spin–orbit coupling, with no atom moved.", "Coordinates of k are in the reciprocal axes of the conventional cell.", "The remaining notes are on the crystal's structure and ground state.", "The gap of a halide in r²SCAN+rVV10 is typically 25 to 35% too narrow, by our tests."], "structure": {"cell": {"a": 10.108, "c": 6.509}, "sites": [["Rb", "8c", 0.097, 0.2948, 0], ["Ga", "2a", 0, 0, 0.5261], ["Cl", "2a", 0, 0, 0.143], ["Cl", "8c", 0.0946, 0.2916, 0.5003]], "relaxed_in": "r²SCAN+rVV10", "starting_structure": "a calculated one from the Alexandria database"}, "values": {"r²SCAN_gap_without_the_coupling_eV": 4.29, "r²SCAN_gap_with_the_coupling_eV": 4.28, "valence_top_at": "zone-boundary point k = (0.5, 0.5, 0.5)", "conduction_bottom_at": "near k = (0.27, 0.02, 0.5)", "valence_spin_splitting_meV": 0, "conduction_spin_splitting_meV": 4, "conduction_spin_splitting_coefficient_α_eV_Å": "under 0.05"}, "ground_state": {"method": "r²SCAN+rVV10", "program": "dft", "energy_above_hull_meV_per_atom": 73, "magnetic_order": "none"}, "notes_on_the_results": {"notes": ["Without the coupling, neither edge is a threefold level that lies clear of the other bands, so no split-off energy is given.", "Spins at the valence edge: the band's two branches lie within 1 meV of each other. The edge is a valley away from the k-points at which time reversal makes them meet, so it has no linear coefficient.", "Spins at the conduction edge: the band's two branches lie 4.2 meV apart. The edge lies 0.143 Å⁻¹ from the zone-boundary point k = (0.5, 0, 0.5), where time reversal makes them meet, and 2.1 meV lower than the band there. Near that point they have no splitting that is linear in k, or one with a coefficient under 0.05 eV Å. The fit gives about 0.024, which is too small to be resolved here."]}, "run_times": {"this_property": ["r²SCAN single point, 2 runs (10 atoms): 10 s (32 k-points) and 22 s (108 k-points) on 4 vCPUs (Intel Xeon).", "r²SCAN single point with band energies, 3 runs (10 atoms, 32 k-points): from 17 s (bands at 15 k-points) to 33 s (bands at 38 k-points) on 4 vCPUs (Intel Xeon), summing to 75 s.", "r²SCAN+SOC single point with band energies (10 atoms, 32 k-points, with a search for the band edges over many further k-points): 54 s on 16 vCPUs (Intel Xeon).", "Together these used 22 vCPU-minutes."]}}